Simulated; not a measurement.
{"formula": "Pd4InAl3", "space_group": "R-3m", "property": "plasma frequency and Fermi velocity", "method": {"name": "r²SCAN", "program": "The DFT code and BoltzTraP2 26.3.1", "known_error": "In our tests on 28 metals, its plasma frequencies missed the measured ones by 13% in the median and were mostly too high, most of all in the magnets Fe and FeSn, at 1.7 and 2.6 times the measured."}, "notes": ["BoltzTraP2 interpolated the bands from 512 irreducible k-points. The sums over the Fermi surface are at 300 K, without spin–orbit coupling. The plasma frequency is Drude's, unscreened. All electrons are taken to have one mean free path λ, which isn't calculated. Correlations that make electrons heavier are left out."], "values": {"plasma_frequency_eV": 7.47, "rms_fermi_velocity_1e5_m_per_s": 10.3, "resistivity_times_mean_free_path_1e-16_ohm_m2": 9.29, "lowest_plasma_frequency_eV": 7.08, "highest_plasma_frequency_eV": 7.66, "resistivity_times_mean_free_path_along_best_axis_1e-16_ohm_m2": 8.95, "resistivity_times_mean_free_path_along_worst_axis_1e-16_ohm_m2": 10.0}, "structure": {"cell": {"a": 4.373, "c": 21.862}, "sites": [["Pd", "6c", 0, 0, 0.129], ["Pd", "6c", 0, 0, 0.3836], ["In", "3a", 0, 0, 0], ["Al", "3b", 0, 0, 0.5], ["Al", "6c", 0, 0, 0.2479]], "relaxed_in": "r²SCAN", "starting_structure": "a calculated one from the Alexandria database"}, "ground_state": {"method": "r²SCAN", "program": "dft", "energy_above_hull_meV_per_atom": 56, "magnetic_order": "none"}, "notes_on_the_results": {"notes": ["The plasma frequency is 7.66 eV in the ab plane and 7.08 along c, with a root mean square of 7.47. On their own k-mesh, these sums have 0.31 states per eV and atom at the Fermi level.", "The resistivity times λ is 8.95 × 10⁻¹⁶ Ω m² in the ab plane and 10.0 along c, with a harmonic mean of 9.29."]}, "run_times": {"this_property": ["r²SCAN single point with band energies, 2 runs (8 atoms, 392 k-points): 14 s (bands at 169 k-points) and 23 s (bands at 88 k-points) on 4 vCPUs.", "r²SCAN single point with band energies, 3 runs (8 atoms, 392 k-points): from 7 s (bands at 320 k-points) to 21 s (bands at 512 k-points) on 16 vCPUs, summing to 43 s.", "BoltzTraP2, band interpolation and Boltzmann transport, 3 runs (8 atoms, 5 bands): from 16 s (169 irreducible k-points) to 21 s (512 irreducible k-points) on 4 vCPUs (AMD EPYC), summing to 54 s.", "Together these used 18 vCPU-minutes."]}}